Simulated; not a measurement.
{"formula": "Rb2Pt(OH)6", "space_group": "R-3", "property": "spin–orbit splittings at the band edges", "method": {"name": "r²SCAN with spin–orbit coupling", "program": "dft", "known_error": "In our tests on 11 semiconductors with no atom heavier than tellurium, r²SCAN's split-off energies were typically 5% under the measured ones (in Carrier and Wei, arXiv:cond-mat/0403409), while its gaps are usually too narrow, and its spin splittings have had only one test against measurement (Sakano et al., arXiv:1205.3005)."}, "notes": ["The bands, and so the gap, were made self-consistent with spin–orbit coupling, with no atom moved.", "The crystal has an inversion, which with time reversal keeps every level twofold, so no band's spins are split.", "Coordinates of k are in the reciprocal axes of the conventional cell.", "The remaining notes are on the crystal's structure and ground state.", "In our tests on compounds of Rh, Ir, Pd, Pt or Au with oxygen or a halogen, the gap in r²SCAN was typically 30 to 50% narrower than HSE06's, which may itself be too wide."], "structure": {"cell": {"a": 6.64, "c": 12.974}, "sites": [["Rb", "6c", 0, 0, 0.29], ["Pt", "3a", 0, 0, 0], ["O", "18f", 0.0554, 0.4729, 0.7585], ["H", "18f", 0.0292, 0.5825, 0.7978]], "relaxed_in": "r²SCAN", "starting_structure": "a guess, made by putting other elements into another crystal's structure, and relaxing or resizing it with learned potentials"}, "values": {"r²SCAN_gap_without_the_coupling_eV": 2.81, "r²SCAN_gap_with_the_coupling_eV": 2.76, "valence_top_at": "zone-boundary point k = (0, 0.5, 1)", "conduction_bottom_at": "zone-boundary point k = (0, 0.5, 1)", "valence_spin_splitting_meV": 0, "valence_spin_splitting_coefficient_α_eV_Å": 0, "conduction_spin_splitting_meV": 0, "conduction_spin_splitting_coefficient_α_eV_Å": 0}, "ground_state": {"method": "r²SCAN", "program": "dft", "energy_above_hull_meV_per_atom": 0, "magnetic_order": "none"}, "notes_on_the_results": {"notes": ["Without the coupling, neither edge is a threefold level that lies clear of the other bands, so no split-off energy is given."]}, "run_times": {"this_property": ["r²SCAN+SOC single point with band energies (15 atoms, 4×4×4 k-mesh, with a search for the band edges over many further k-points): 11 s on 16 vCPUs (Intel Xeon)."]}}